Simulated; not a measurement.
{"material": "amorphous Al₄₁Si₃₂Ba₂₇ oxynitride with 19% N", "nominal_atomic_percent": {"Al": 17.14, "Ba": 11.28, "N": 11.06, "O": 47.15, "Si": 13.37}, "how_its_cells_were_made": "The learned potential PET-MAD-S 1.6 cooled 6 melts of about 99 atoms (starting temperature 4000 to 4300 K) at 88 to 95 K/ps, with its pressure corrected to DFT's, to 45% of their starting temperature, and then to 300 K in a few ps. VASP, in r²SCAN+rVV10 without spin, then relaxed each glass's atoms and volume at 0 K. Springs kept the hot anions from pairing. So fast a quench leaves more disorder than a real glass has, and the composition may really crystallise or unmix.", "cell": "Number 1 of 6. One cell's values scatter about the glass's.", "atoms_in_the_cell": {"Al": 17, "Ba": 11, "N": 11, "O": 46, "Si": 13}, "structure": {"method": "A learned potential's quench, last relaxed in r²SCAN+rVV10 by our DFT code.", "cubic_cell_side_angstrom": 11.232, "positions_angstrom": {"Al": [[6.79, 5.12, 8.99], [7.98, 9.58, 3.89], [5.74, 10.28, 5.58], [4.28, 8.53, 3.45], [1.19, 4.0, 2.74], [10.14, 11.13, 1.72], [7.3, 3.63, 6.31], [7.33, 3.76, 3.37], [8.02, 5.62, 0.96], [11.12, 1.61, 3.73], [3.02, 8.29, 6.34], [5.94, 8.4, 0.71], [7.16, 9.28, 8.18], [5.03, 1.86, 6.77], [4.69, 7.68, 9.11], [8.79, 7.01, 9.66], [9.9, 8.03, 1.25]], "Ba": [[3.52, 10.85, 8.7], [9.9, 5.71, 4.37], [0.23, 8.2, 8.09], [6.33, 6.84, 6.25], [2.51, 0.15, 4.74], [5.58, 0.64, 1.73], [4.14, 5.56, 1.22], [2.51, 9.38, 0.56], [1.21, 3.34, 6.99], [7.86, 1.78, 9.9], [9.05, 0.78, 6.49]], "N": [[1.41, 2.12, 2.88], [7.94, 4.88, 7.5], [6.65, 6.83, 1.41], [1.68, 6.12, 3.01], [9.4, 9.53, 2.51], [9.33, 8.35, 10.76], [3.78, 3.87, 10.49], [0.6, 0.1, 0.98], [9.51, 11.07, 11.2], [8.07, 3.78, 1.66], [9.93, 3.28, 8.59]], "O": [[2.71, 6.69, 5.6], [4.11, 2.25, 8.22], [7.81, 5.68, 10.39], [1.85, 9.55, 6.45], [5.67, 3.09, 3.36], [10.64, 3.91, 2.66], [7.03, 9.72, 0.19], [0.77, 10.05, 9.8], [7.99, 7.75, 8.3], [5.52, 6.24, 8.65], [3.76, 4.74, 4.0], [0.47, 8.11, 1.54], [6.77, 2.05, 6.94], [1.88, 4.24, 1.12], [1.36, 4.35, 4.67], [5.51, 9.19, 8.7], [3.11, 0.18, 2.08], [4.57, 7.88, 10.87], [0.05, 10.98, 3.63], [10.17, 2.92, 0.15], [5.22, 1.38, 10.42], [0.13, 8.24, 4.1], [9.42, 6.42, 1.68], [7.06, 9.66, 6.49], [5.07, 6.99, 3.59], [8.2, 3.26, 4.83], [5.71, 4.28, 5.77], [8.16, 10.39, 9.09], [7.2, 5.48, 3.74], [3.27, 7.94, 8.07], [10.07, 6.06, 8.97], [2.55, 8.65, 3.13], [4.73, 0.16, 6.46], [4.01, 2.43, 5.4], [9.38, 9.77, 5.07], [10.64, 5.12, 6.69], [4.41, 9.05, 5.2], [9.72, 1.56, 2.46], [1.1, 3.61, 9.91], [11.11, 1.74, 5.45], [6.16, 3.56, 9.39], [6.63, 10.69, 4.08], [2.34, 1.81, 0.2], [11.22, 1.26, 9.62], [7.47, 7.94, 3.96], [5.01, 9.21, 2.01]], "Si": [[9.63, 4.83, 7.93], [1.85, 1.11, 1.6], [6.62, 6.85, 3.08], [2.3, 3.4, 11.03], [2.4, 5.59, 4.45], [4.75, 2.78, 9.69], [4.76, 3.63, 4.61], [1.22, 7.7, 2.93], [11.18, 11.18, 10.63], [8.5, 9.82, 10.64], [9.62, 3.1, 1.68], [10.47, 9.6, 3.88], [10.88, 2.85, 9.88]]}}, "density": {"method": "The volume that VASP's r²SCAN+rVV10 gave after the learned potential's quench.", "known_error": "It was 4% from the measured density (root mean square) in 45 oxide glasses and dense films.", "g_per_cm3": 3.78}, "thermal_conductivity": {"method": "Calculated by the harmonic theory of Allen and Feldman, in r²SCAN+rVV10 without spin, by our plane-wave PAW DFT code. That relaxed the cell's atoms again at its volume, to 0.003 eV/Å, and found its force constants by perturbation theory, at 500 eV and Γ. They were interpolated to 4×4×4 wavevectors, with the long-ranged forces of the Born charges. A mode's diffusivity sums its couplings to the others by the heat flux, and we gave that sum's delta function a Gaussian's standard deviation of 1.4 meV, which is four spacings of the lower half of the modes. The modes have Bose–Einstein statistics, and the structure is frozen at every temperature. Anharmonicity, the long free paths of sound waves, any electrons' heat and a film's interfaces are left out.", "known_error": "It usually reads low, and it failed its check on films. For about 55 bulk oxide glasses at room temperature, it gave a median 0.8 of the measured value, and 0.65 to 1.1 for eight in ten. About a quarter of those were measured as diffusivities, which we multiplied by our own heat capacities. For 19 oxide and nitride films the median was 0.8 too, but that range was 0.5 to 1.6, and it predicted the changes between one laboratory's films no better than assuming none. In–Zn and In–Ga–Zn oxides read 0.45 to 0.75, and no oxide of Hf or Zr could be checked. Other temperatures are nearly unchecked, and the cold values can be much lower still, as Si₃N₄'s was at 100 K.", "at_300_k_w_per_m_k": 0.682, "along_x_y_and_z_at_300_k_w_per_m_k": [0.682, 0.67, 0.693], "by_temperature_w_per_m_k": {"100 K": 0.319, "150 K": 0.457, "200 K": 0.557, "250 K": 0.629, "300 K": 0.682, "400 K": 0.751, "500 K": 0.792, "600 K": 0.818}}, "dielectric_response": {"method": "Perturbation theory in r²SCAN+rVV10 by our DFT code, on a shifted 2×2×2 mesh, with the ions' part from the harmonic modes at Γ. One soft mode can dominate that part in a cell.", "known_error": "These weren't themselves checked against measurements. In 356 oxide cells both constants were a median 2% above those of a method in VASP, whose static constant erred by about 25% against measured oxides. That one was 1.6 to 1.8 times too high for five of nine films with much La or Zr, and only 0.4 to 0.6 of the four highest measured constants, those of Nb₂O₅, SrTa₂O₆, LaLuO₃ and a bismuth borate.", "electronic_dielectric_constant": 3.0, "static_dielectric_constant": 11.6, "mean_born_charges_e": {"Al": 2.59, "Ba": 2.66, "N": -2.18, "O": -1.92, "Si": 3.02}}, "run_times": ["r²SCAN+rVV10 relaxation, perturbation theory with a field and Allen–Feldman sums in our DFT code (98 atoms): 441 s on 16 vCPUs (AMD EPYC)."]}